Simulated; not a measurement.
{"material": "Pnma NiSi(001) on Fm-3m Co₂FeAl(110)", "family": "joints between two conductors", "design": {"substrate": "Co2FeAl", "film": "NiSi", "fit": 1}, "method": "One abrupt interface between two stoichiometric slabs in vacuum, at 0 K, with the film strained to the substrate. Indices are on the axes of each space group's standard setting. Each crystal was relaxed beforehand in r²SCAN+rVV10 in VASP. The learned potential PET-MAD ranked its faces and endings, and with D3 chose the arrangement, and but for magnetic metals and some other magnets set the film's thinning and inner displacements and each slab's far face, which DFT holds as they are. r²SCAN+rVV10 in our DFT code (PAW, 480 eV, dipole correction) relaxed up to 6 Å on each side of the interface, and the same atoms of each slab alone, for up to three pairs of endings. The values are those of the pair with the highest work of separation less the cost of its two cuts, which is the potential's less what the bare slabs gain in DFT.", "check_against_measurements": {"summary": "The works were compared with published values for 30 pairs. The 6 pairs of solid elements, whose values rest on estimated surface energies, were 0.27 J/m² off (root mean square), but the 24 of a metal on a carbide, nitride or boride, mostly measured as liquid drops and then raised by 28% (the median by which the solid metals' calculated surface energies exceed their liquids' measured surface tensions), were 1.3 J/m² too high on average, and their differences hardly beat predicting none (1.15 against 1.26 J/m²). The work functions of 41 faces, nearly all of elements, were 0.31 eV off, and 0.11 eV too low on average. Works between other compounds, and the distance, are unchecked. About a fifth of the library was added after this comparison: most of its magnets, ordered alloys and semimetals, every crystal of over 24 atoms, and those with Pr, Nd or a noble gas.", "properties": {"work of separation": {"bar": "missed, with an error in a change of 1.18 J/m², against a bar of 0.45 and 1.44 for predicting no change", "least_change_taken_as_resolved": "1.45 J/m²"}, "contact potential": {"bar": "missed, with an error in a change of 0.41 eV, against a bar of 0.30 and 0.82 for predicting no change", "least_change_taken_as_resolved": "0.45 eV"}}}, "warnings": ["Nothing tests how far the two crystals would react in time, or whether this interface could be grown. Other faces, endings or oxygen contents can give very different values."], "substrate": {"formula": "Co2FeAl", "space_group": "Fm-3m", "lattice_lengths_A": [5.644, 5.644, 5.644], "face": "(110)", "cells_in_the_ending": 1, "outer_planes_before_relaxing": "Co₂FeAl, Co₂FeAl at 2.0 Å", "on_the_relaxed_bare_face": "each element's outermost atom lies at a depth of 0.0 Å for Al, 0.1 Å for Co and 0.1 Å for Fe", "bare_work_function_eV": 4.87}, "film": {"formula": "NiSi", "space_group": "Pnma", "lattice_lengths_A": [5.109, 3.329, 5.567], "face": "(001)", "cells_in_the_ending": 1, "outer_planes_before_relaxing": "Si, Ni at 0.6 Å, Ni at 1.3 Å, Si at 1.9 Å", "on_the_relaxed_bare_face": "each element's outermost atom lies at a depth of 0.0 Å for Si and 0.6 Å for Ni", "note": "The lattice lengths are the unstrained crystal's, and the bare levels the strained film's.", "bare_work_function_eV": 4.55}, "fit": "4 cells of NiSi(001) on 3 of Co₂FeAl(110), with [010] along [1-1-2], in 67.6 Å² and 152 atoms; the film is strained by +3.8% and −4.3% in the plane and −0.6% along its normal", "values": {"work_of_separation_J_per_m2": 3.4, "shortest_distance_across_A": 2.18, "contact_potential_eV": -0.32}, "standard_errors": {}, "definitions": {"work_of_separation_J_per_m2": "The energy to part the interface into two relaxed slabs, with the film still strained.", "shortest_distance_across_A": "The shortest distance between an atom of the substrate and one of the film.", "contact_potential_eV": "The film's work function less the substrate's, on the bare faces that join."}, "search": ["the learned potential PET-MAD, with D3's dispersion, relaxed 32 placings, and has a work of separation of 3.65 J/m² for this one", "Co₂FeAl ends, before relaxing and in one cell of its face, in Co₂FeAl, Co₂FeAl at 2.0 Å", "NiSi ends, before relaxing and in one cell of its face, in Si, Ni at 0.6 Å, Ni at 1.3 Å, Si at 1.9 Å", "the potential has no spin, and was given Ni in place of Co and Cr in place of Fe", "in the search, ferromagnetic Co₂FeAl kept its bulk's structure throughout"], "other_endings": [], "bonding": "shortest distance across 2.18 Å (Si–Co, the film's atom first); contacts within 1.17 times their covalent radii and 0.7 Å of both atoms' shortest: Si–Co 5.9 per nm² at 2.18–2.23 Å, Ni–Co 5.9 per nm² at 2.40–2.68 Å, Si–Fe 5.9 per nm² at 2.46–2.54 Å, Ni–Al 3.0 per nm² at 2.52–2.68 Å, Si–Al 5.9 per nm² at 2.56–2.68 Å, Ni–Fe 4.4 per nm² at 2.57–2.96 Å", "structure": {"cell_A": [[3.991, 5.644, 0.0], [-7.981, 5.644, 0.0], [0.0, 0.0, 38.4]], "symbols": "Co Co Fe Al Co Co Fe Al Co Co Fe Al Co Co Fe Al Co Co Fe Al Co Co Fe Al Co Co Fe Al Co Co Fe Al Co Co Fe Al Co Co Fe Al Co Co Fe Al Co Co Fe Al Co Co Fe Al Co Co Fe Al Co Co Fe Al Co Co Fe Al Co Co Fe Al Co Co Fe Al Si Ni Ni Si Si Ni Ni Si Si Ni Ni Si Si Ni Ni Si Si Ni Ni Si Si Ni Ni Si Si Ni Ni Si Si Ni Ni Si Si Ni Ni Si Si Ni Ni Si Si Ni Ni Si Si Ni Ni Si Si Ni Ni Si Si Ni Ni Si Si Ni Ni Si Si Ni Ni Si Si Ni Ni Si Si Ni Ni Si Si Ni Ni Si Si Ni Ni Si", "substrate_atoms": 72, "positions_from_the_learned_potential_A": [[-3.99, 9.88, 7.19], [-3.99, 7.05, 7.19], [-2.0, 8.47, 7.19], [-2.0, 5.64, 7.19], [-2.0, 7.05, 9.19], [-2.0, 9.88, 9.19], [-3.99, 5.64, 9.19], [-3.99, 8.47, 9.19], [-3.99, 9.88, 11.18], [-3.99, 7.05, 11.18], [-2.0, 8.47, 11.18], [-2.0, 5.64, 11.18], [-2.0, 7.05, 13.18], [-2.0, 9.88, 13.18], [-3.99, 5.64, 13.18], [-3.99, 8.47, 13.18], [-3.99, 9.88, 15.17], [-3.99, 7.05, 15.17], [-2.0, 8.47, 15.17], [-2.0, 5.64, 15.17], [-2.0, 7.05, 17.17], [-2.0, 9.88, 17.17], [-3.99, 5.64, 17.17], [-3.99, 8.47, 17.17], [-0.0, 4.23, 7.19], [-0.0, 1.41, 7.19], [2.0, 2.82, 7.19], [-5.99, 5.64, 7.19], [-5.99, 7.05, 9.19], [2.0, 4.23, 9.19], [0.0, 0.0, 9.19], [-0.0, 2.82, 9.19], [0.0, 4.23, 11.18], [-0.0, 1.41, 11.18], [-5.99, 8.47, 11.18], [-5.99, 5.64, 11.18], [-5.99, 7.05, 13.18], [2.0, 4.23, 13.18], [0.0, 0.0, 13.18], [-0.0, 2.82, 13.18], [0.0, 4.23, 15.17], [-0.0, 1.41, 15.17], [2.0, 2.82, 15.17], [-5.99, 5.64, 15.17], [-5.99, 7.05, 17.17], [2.0, 4.23, 17.17], [0.0, 0.0, 17.17], [-0.0, 2.82, 17.17], [-3.99, 4.23, 7.19], [0.0, 7.05, 7.19], [-2.0, 2.82, 7.19], [2.0, 5.64, 7.19], [2.0, 7.05, 9.19], [-2.0, 4.23, 9.19], [-0.0, 5.64, 9.19], [-0.0, 8.47, 9.19], [-3.99, 4.23, 11.18], [0.0, 7.05, 11.18], [-2.0, 2.82, 11.18], [2.0, 5.64, 11.18], [2.0, 7.05, 13.18], [-2.0, 4.23, 13.18], [-0.0, 5.64, 13.18], [0.0, 8.47, 13.18], [-3.99, 4.23, 15.17], [0.0, 7.05, 15.17], [-2.0, 2.82, 15.17], [2.0, 5.64, 15.17], [2.0, 7.05, 17.17], [-2.0, 4.23, 17.17], [-0.0, 5.64, 17.17], [-0.0, 8.47, 17.17], [0.91, 5.62, 31.21], [1.07, 3.39, 30.92], [-4.89, 7.6, 30.28], [2.9, 4.21, 29.88], [0.47, 3.81, 28.74], [0.25, 6.09, 28.27], [2.26, 4.67, 27.61], [-5.49, 8.03, 27.07], [0.92, 5.61, 26.07], [1.16, 3.32, 25.52], [-4.83, 7.55, 24.86], [2.91, 4.2, 24.31], [0.5, 3.8, 23.31], [0.26, 6.08, 22.74], [2.24, 4.68, 22.11], [-5.49, 8.02, 21.58], [0.93, 5.6, 20.45], [1.14, 3.32, 20.05], [-4.84, 7.57, 19.37], [2.97, 4.23, 19.1], [-3.08, 8.44, 31.21], [-2.92, 6.21, 30.92], [-0.9, 4.78, 30.28], [-1.09, 7.03, 29.88], [-3.52, 6.63, 28.74], [-3.75, 8.91, 28.27], [-1.73, 7.49, 27.61], [-1.5, 5.2, 27.07], [-3.07, 8.43, 26.07], [-2.83, 6.14, 25.52], [-0.84, 4.73, 24.86], [-1.08, 7.02, 24.31], [-3.49, 6.61, 23.31], [-3.74, 8.9, 22.77], [-1.75, 7.49, 22.13], [-1.5, 5.2, 21.56], [-3.11, 8.46, 20.57], [-2.8, 6.26, 20.06], [-0.88, 4.62, 19.37], [-0.87, 6.85, 19.06], [-1.09, 2.79, 31.21], [3.07, 6.21, 30.92], [-2.89, 10.42, 30.28], [0.9, 1.39, 29.88], [2.47, 6.63, 28.74], [-1.75, 3.27, 28.27], [0.26, 1.84, 27.61], [-3.49, 10.85, 27.07], [-1.08, 2.79, 26.07], [3.16, 6.14, 25.52], [-2.83, 10.38, 24.86], [0.92, 1.38, 24.31], [2.48, 6.61, 23.31], [-1.74, 3.26, 22.78], [0.27, 1.84, 22.14], [-3.49, 10.85, 21.61], [-1.06, 2.79, 20.6], [3.13, 6.19, 20.13], [-2.85, 10.38, 19.41], [-7.02, 6.94, 19.09], [-5.08, 5.62, 31.21], [-0.92, 9.03, 30.92], [1.1, 7.6, 30.28], [-3.09, 4.21, 29.88], [-1.52, 9.46, 28.74], [-5.74, 6.09, 28.27], [-3.73, 4.67, 27.61], [0.5, 8.03, 27.07], [-5.07, 5.61, 26.07], [-0.84, 8.96, 25.52], [1.16, 7.55, 24.86], [-3.07, 4.2, 24.31], [-1.5, 9.44, 23.31], [-5.71, 6.08, 22.77], [-3.73, 4.68, 22.11], [0.49, 8.04, 21.58], [-5.03, 5.59, 20.5], [-0.9, 8.91, 20.05], [-2.8, 2.04, 19.39], [-3.16, 4.33, 19.08]], "relaxed_positions_A": [[-3.99, 9.88, 7.19], [-3.99, 7.05, 7.19], [-2.0, 8.47, 7.19], [-2.0, 5.64, 7.19], [-2.0, 7.05, 9.19], [-2.0, 9.88, 9.19], [-3.99, 5.64, 9.19], [-3.99, 8.47, 9.19], [-3.99, 9.88, 11.18], [-3.99, 7.05, 11.18], [-2.0, 8.47, 11.18], [-2.0, 5.64, 11.18], [-2.0, 7.06, 13.18], [-2.0, 9.88, 13.19], [-4.0, 5.64, 13.18], [-3.99, 8.47, 13.18], [-4.0, 9.89, 15.2], [-4.01, 7.06, 15.2], [-2.0, 8.47, 15.19], [-2.01, 5.64, 15.14], [-2.01, 7.03, 17.14], [-1.95, 9.88, 17.25], [-4.03, 5.72, 17.21], [-3.97, 8.47, 17.17], [0.0, 4.23, 7.19], [0.0, 1.41, 7.19], [2.0, 2.82, 7.19], [-5.99, 5.64, 7.19], [-5.99, 7.05, 9.19], [2.0, 4.23, 9.19], [0.0, 0.0, 9.19], [0.0, 2.82, 9.19], [0.0, 4.23, 11.18], [0.0, 1.41, 11.18], [-5.99, 8.47, 11.18], [-5.99, 5.64, 11.18], [-5.99, 7.05, 13.18], [1.99, 4.23, 13.17], [-0.0, 0.0, 13.18], [-0.01, 2.81, 13.18], [-0.02, 4.22, 15.2], [-0.0, 1.41, 15.22], [1.98, 2.83, 15.14], [-5.99, 5.63, 15.18], [-6.01, 7.1, 17.08], [1.95, 4.23, 17.11], [0.01, -0.03, 17.19], [-0.08, 2.88, 17.27], [-3.99, 4.23, 7.19], [0.0, 7.05, 7.19], [-2.0, 2.82, 7.19], [2.0, 5.64, 7.19], [2.0, 7.05, 9.19], [-2.0, 4.23, 9.19], [0.0, 5.64, 9.19], [0.0, 8.47, 9.19], [-3.99, 4.23, 11.18], [0.0, 7.05, 11.18], [-2.0, 2.82, 11.18], [2.0, 5.64, 11.18], [1.99, 7.05, 13.18], [-2.0, 4.22, 13.19], [-0.01, 5.64, 13.17], [-0.01, 8.47, 13.19], [-3.99, 4.24, 15.22], [-0.01, 7.04, 15.17], [-2.0, 2.79, 15.19], [1.99, 5.64, 15.16], [2.0, 6.95, 17.25], [-2.05, 4.25, 17.12], [-0.03, 5.63, 17.13], [0.02, 8.42, 17.14], [0.96, 5.66, 31.28], [1.12, 3.43, 30.99], [-4.84, 7.64, 30.35], [2.95, 4.25, 29.95], [0.52, 3.85, 28.82], [0.3, 6.13, 28.34], [2.31, 4.71, 27.68], [-5.44, 8.07, 27.15], [0.97, 5.65, 26.15], [1.21, 3.36, 25.6], [-4.78, 7.6, 24.94], [2.96, 4.24, 24.39], [0.55, 3.85, 23.37], [0.3, 6.13, 22.8], [2.28, 4.72, 22.16], [-5.44, 8.06, 21.59], [0.99, 5.64, 20.49], [1.2, 3.33, 20.04], [-4.75, 7.6, 19.4], [2.99, 4.26, 19.06], [-3.03, 8.48, 31.28], [-2.87, 6.25, 30.99], [-0.85, 4.82, 30.35], [-1.04, 7.07, 29.95], [-3.47, 6.68, 28.82], [-3.7, 8.95, 28.34], [-1.68, 7.53, 27.68], [-1.45, 5.25, 27.15], [-3.02, 8.47, 26.15], [-2.78, 6.19, 25.6], [-0.79, 4.78, 24.94], [-1.03, 7.06, 24.39], [-3.44, 6.66, 23.38], [-3.7, 8.94, 22.84], [-1.7, 7.54, 22.18], [-1.43, 5.24, 21.59], [-3.05, 8.47, 20.62], [-2.74, 6.25, 20.07], [-0.8, 4.7, 19.39], [-0.86, 6.94, 19.04], [-1.04, 2.84, 31.28], [3.12, 6.25, 30.99], [-2.84, 10.47, 30.35], [0.95, 1.43, 29.95], [2.52, 6.68, 28.82], [-1.7, 3.31, 28.34], [0.31, 1.89, 27.68], [-3.44, 10.89, 27.15], [-1.03, 2.83, 26.15], [3.21, 6.19, 25.6], [-2.78, 10.42, 24.94], [0.97, 1.42, 24.39], [2.54, 6.65, 23.37], [-1.69, 3.31, 22.85], [0.31, 1.89, 22.19], [-3.44, 10.89, 21.63], [-1.01, 2.84, 20.63], [3.22, 6.23, 20.11], [-2.82, 10.37, 19.46], [-6.88, 6.93, 19.07], [-5.03, 5.66, 31.28], [-0.87, 9.07, 30.99], [1.15, 7.64, 30.35], [-3.04, 4.25, 29.95], [-1.47, 9.5, 28.82], [-5.69, 6.13, 28.34], [-3.68, 4.71, 27.68], [0.55, 8.07, 27.15], [-5.02, 5.65, 26.15], [-0.79, 9.01, 25.6], [1.21, 7.6, 24.94], [-3.02, 4.24, 24.39], [-1.45, 9.48, 23.37], [-5.68, 6.12, 22.83], [-3.69, 4.73, 22.18], [0.55, 8.08, 21.61], [-4.99, 5.62, 20.53], [-0.82, 8.97, 20.09], [-2.74, 2.05, 19.41], [-3.07, 4.3, 19.08]], "largest_force_eV_per_A": 0.054}, "run_times": ["structure search with the learned potential PET-MAD and D3 (152 atoms): 194 s on 16 vCPUs (AMD EPYC).", "r²SCAN+rVV10 relaxation of a slab in our DFT code, 3 runs (72 to 152 atoms): 64 to 3,018 s each on 16 vCPUs (AMD EPYC).", "r²SCAN+rVV10 single point of a slab in our DFT code (152 atoms): 2,257 s on 60 vCPUs (AMD EPYC).", "r²SCAN+rVV10 single point of a slab in our DFT code, 2 runs (72 to 80 atoms): 104 to 263 s each on 16 vCPUs (AMD EPYC, Intel Xeon)."]}